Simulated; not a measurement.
{"formula": "NbCrMn4", "space_group": "F-43m", "property": "Bader charges", "method": {"name": "r²SCAN, with Bader's analysis of the density", "program": "our DFT code", "known_error": "In our tests on over 100 crystals, our DFT code's and VASP's mean charges of an element differed by 0.01 e in the median, and by about 0.3 e at most, in perchlorates, where our DFT code's match a calculation with all the electrons."}, "notes": ["A Bader charge is not an oxidation state: in a salt it's usually smaller, and in an alloy it also counts how the atoms share the space.", "Our own script averages the atoms' charges, and gives any maximum of the density on a bond between two like atoms of a non-metal or metalloid to those atoms.", "Electrons between the atoms, as in an electride, count as an atom's unless the density has a maximum there.", "The remaining notes are on the crystal's structure and ground state.", "r²SCAN puts the magnetic metals Cr, Fe and Co too low in energy beside many of their compounds, so one that has been made can seem unstable, most of all where that element is among its competing phases.", "r²SCAN can give a metal moments that are too large, or that the real one lacks, and can choose the wrong order."], "caution": "The crystal's structure or ground state is in some doubt; see the notes after the results.", "values": {"mean_charges_e": {"Nb": 0.73, "Cr": 0.43, "Mn": -0.29}, "mean_basin_volumes_Å3": {"Nb": 16.2, "Cr": 13.5, "Mn": 13.7}}, "structure": {"cell": {"a": 6.964}, "sites": [["Nb", "4a", 0, 0, 0], ["Cr", "4c", 0.25, 0.25, 0.25], ["Mn", "16e", 0.6241, 0.6241, 0.6241]], "relaxed_in": "r²SCAN", "starting_structure": "a calculated one from the Alexandria database"}, "ground_state": {"method": "r²SCAN", "program": "our DFT code", "energy_above_hull_meV_per_atom": 145, "magnetic_order": "antiferromagnetic"}, "notes_on_the_results": {"notes": ["The remaining notes are on the crystal's structure and ground state.", "In its magnetic order, a distortion shifts atoms by up to 0.05 Å, which is averaged out in the structure that is given."]}, "run_times": {"this_property": ["Our DFT code, r²SCAN single point with Bader charges (12 atoms, 490 k-points, spin-polarised): 31 s on 16 vCPUs (AMD EPYC)."]}}